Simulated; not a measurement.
{"guest": "Sn", "face": "Ti₅Si₃(0001)", "about": "Sn in place of Si, from the face inwards. That bears on whether it gathers at the face of a growing film of Ti5Si3, or is buried in it. The face was cut from the crystal with a = 7.44, c = 5.10 Å, with Si and Ti outermost. In r²SCAN+rVV10 a thinner clean slab has a lower magnetic state, which isn't used.", "method": "Plane-wave PAW DFT in VASP 6.6.1, with its usual datasets at 450 eV. rev-vdW-DF2 made the structures, from the proposals of the learned potential PET-MAD. RPBE, BEEF-vdW and r²SCAN+rVV10 are single points on those, with all lengths scaled to each one's own lattice. The face is an ideal one, in a small cell with no other defect, and energies are electronic unless they say otherwise. The slab is Ti28Si18, 12.8 Å thick with its lowest 16 atoms held, in a cell of 0.48 nm² by 26.3 Å. Its k-mesh is 3×3 for structures and 5×5 for energies, which are extrapolated from a Gaussian smearing of 0.2 eV, and have a dipole correction. The slab's runs have no spin, and each state was tested for a magnet from one start in rev-vdW-DF2. Against rev-vdW-DF2's, lengths are +1.1% in RPBE, +0.2% in BEEF-vdW, +0.0% in r²SCAN+rVV10. The guest is counted from solid α-Sn, and the atom that it replaces from solid Si, which needn't be in equilibrium with this compound.", "search": "One Si atom was replaced in each of 3 of its planes. At each site, PET-MAD relaxed 32 starts up to 1.5 Å off the site, and DFT the lowest one or two that stayed within 2.4 Å of it and left the other atoms on theirs. Any structure in which whole planes of the film had slid was set aside, even if lower, since these values are for the unfaulted film. The guest may be lower between the atoms, on top of the face, or where a neighbour has filled the site, none of which is sought here, and nor is any barrier.", "known_errors": ["Our check against measurements, mostly quoted ones, had only lone atoms in pure metals, with no halogen and only two on a lattice site. It added the interstitials' zero-point energies. For the deepest H's energy against the enthalpy of solution in the bulk, in 14 cases (H), rev-vdW-DF2 was off by a mean 0.11 eV (24% of their mean size), and by 21% in the changes between them, which met our mark. The first figure is 42% in RPBE, 52% in BEEF-vdW and 23% in r²SCAN+rVV10. For the face's state against the deepest, beside the enthalpy of segregation, in 15 cases (C, S, Si and H), rev-vdW-DF2 was off by a mean 0.29 eV (23% of their mean size), and by 56% in the changes between them, which missed our mark. The first figure is 25% in RPBE, 25% in BEEF-vdW and 30% in r²SCAN+rVV10. Those on a lattice site were off by 0.70 eV (50%) and 0.75 eV (79%), against measurements that we had marked beforehand as weak.", "In random samples, the differences between a case's states and tops moved by a mean 0.01 eV (1% of their mean size) and at most 0.10 eV, in 174 cases, with two more k-points each way in rev-vdW-DF2. Lone atoms' formation energies then moved by a mean 0.01 eV (1% of their mean size) and at most 0.14 eV, in 171 cases. The Bader charges' grid wasn't tested.", "Our DFT code, a second code with its own datasets, differed on the energies between states and tops by a mean 0.02 eV (1% of their mean size) and at most 0.14 eV, in 122 cases, and in r²SCAN+rVV10 by a mean 0.02 eV (1% of their mean size) and at most 0.15 eV, in 122 cases. It didn't repeat the formation energies.", "On lattice sites, a larger slab moved those differences in rev-vdW-DF2 by a mean 0.11 eV (13% of their mean size) and at most 0.53 eV, in 18 cases, and the formation energies by a mean 0.09 eV (5% of their mean size) and at most 0.59 eV, in 20 cases.", "Between the atoms, a larger slab moved those differences in rev-vdW-DF2 by a mean 0.08 eV (4% of their mean size) and at most 0.37 eV, in 9 cases, and the formation energies by a mean 0.05 eV (4% of their mean size) and at most 0.20 eV, in 9 cases.", "With three times the starts, on the same potential, 1 of 119 states and 1 of 15 tops were new or over 0.05 eV lower."], "sites": [{"site_under_the_outermost_atoms_Å": 0.0, "the_guest_lies": "in the site", "formation_energy_eV": {"rev-vdW-DF2": 0.26, "RPBE": 0.38, "BEEF-vdW": 0.34, "r²SCAN+rVV10": 0.3, "range": "0.12 eV, 38% of their mean size", "signs": "agree"}, "energy_over_that_at_5.1_Å_eV": {"rev-vdW-DF2": -1.21, "RPBE": -1.21, "BEEF-vdW": -1.35, "r²SCAN+rVV10": -1.2, "range": "0.15 eV, 12% of their mean size", "signs": "agree"}, "in_rev-vdW-DF2": {"move_off_the_site_Å": 0.6, "height_over_the_clean_face's_outermost_atoms_Å": 0.6, "nearest_neighbours_Å": {"Ti": [2.75, 2.75, 2.79, 2.79, 2.97, 3.32]}, "bader_charge_e": -1.02, "largest_move_of_a_film_atom_Å": 0.25, "it_and_its_neighbours_Å": "Sn 0.00 0.00 0.60; Ti -2.46 0.95 -0.18; Ti 0.41 2.61 -0.18; Ti -1.38 -1.70 -1.14; Ti 2.16 0.35 -1.14; Ti 1.42 -2.45 -0.28; Ti -0.56 0.97 -2.53"}}, {"site_under_the_outermost_atoms_Å": 2.6, "the_guest_lies": "in the site", "formation_energy_eV": {"rev-vdW-DF2": 1.42, "RPBE": 1.56, "BEEF-vdW": 1.65, "r²SCAN+rVV10": 1.45, "range": "0.23 eV, 15% of their mean size", "signs": "agree"}, "energy_over_that_at_5.1_Å_eV": {"rev-vdW-DF2": -0.04, "RPBE": -0.03, "BEEF-vdW": -0.04, "r²SCAN+rVV10": -0.04, "range": "0.01 eV, of values near zero", "signs": "too near zero to tell"}, "in_rev-vdW-DF2": {"move_off_the_site_Å": 0.05, "height_over_the_clean_face's_outermost_atoms_Å": -2.53, "nearest_neighbours_Å": {"Ti": [2.68, 2.68, 2.71, 2.71, 2.75, 2.77, 2.79, 2.79, 2.9], "Si": [3.02, 3.03]}, "bader_charge_e": -1.33, "largest_move_of_a_film_atom_Å": 0.19, "it_and_its_neighbours_Å": "Sn 0.00 0.00 -2.53; Ti -2.11 1.66 -2.55; Ti -2.11 -1.66 -2.54; Ti 0.79 2.23 -3.86; Ti 0.79 -2.23 -3.86; Ti -1.08 0.00 -0.01; Ti 2.77 0.00 -2.56; Ti 0.78 -2.22 -1.04; Ti 0.79 2.22 -1.04; Ti -1.12 0.00 -5.20; Si 1.58 0.00 -5.11; Si 1.61 0.00 0.03"}}, {"site_under_the_outermost_atoms_Å": 5.1, "the_guest_lies": "in the site", "formation_energy_eV": {"rev-vdW-DF2": 1.46, "RPBE": 1.59, "BEEF-vdW": 1.69, "r²SCAN+rVV10": 1.49, "range": "0.23 eV, 15% of their mean size", "signs": "agree"}, "in_rev-vdW-DF2": {"move_off_the_site_Å": 0.05, "height_over_the_clean_face's_outermost_atoms_Å": -5.08, "nearest_neighbours_Å": {"Ti": [2.66, 2.66, 2.71, 2.71, 2.72, 2.72, 2.78, 2.89, 2.9], "Si": [3.0, 3.04]}, "bader_charge_e": -1.32, "largest_move_of_a_film_atom_Å": 0.19, "it_and_its_neighbours_Å": "Sn 0.00 0.00 -5.08; Ti -2.48 0.95 -5.07; Ti 0.42 2.62 -5.07; Ti -1.51 -1.82 -6.41; Ti 2.33 0.40 -6.41; Ti -1.52 -1.83 -3.76; Ti 2.34 0.40 -3.76; Ti 1.39 -2.41 -5.08; Ti -0.55 0.95 -2.40; Ti -0.55 0.95 -7.76; Si 0.80 -1.39 -2.54; Si 0.80 -1.39 -7.66"}}], "run_times": ["rev-vdW-DF2 single points on a crystal at several volumes in VASP, 3 runs (2 to 16 atoms): 395 to 1,258 s each on 16 vCPUs (AMD EPYC, Intel Xeon).", "RPBE single points on a crystal at several volumes in VASP, 3 runs (2 to 16 atoms): 23 to 595 s each on 16 vCPUs (AMD EPYC, Intel Xeon).", "BEEF-vdW single points on a crystal at several volumes in VASP, 3 runs (2 to 16 atoms): 395 to 1,285 s each on 16 vCPUs (AMD EPYC, Intel Xeon).", "r²SCAN+rVV10 single points on a crystal at several volumes in VASP, 3 runs (2 to 16 atoms): 303 to 1,272 s each on 16 vCPUs (AMD EPYC, Intel Xeon).", "a search with the learned potential PET-MAD, 4 runs (46 atoms): 36 to 52 s each on 16 vCPUs (AMD EPYC, Intel Xeon).", "rev-vdW-DF2 relaxation of a slab in VASP, with the learned potential PET-MAD choosing the steps, 5 runs (46 atoms): 838 to 1,970 s each on 16 vCPUs (AMD EPYC, Intel Xeon).", "rev-vdW-DF2 single point on a slab in VASP, with Bader's charges by critic2, 4 runs (46 atoms): 1,152 to 3,206 s each on 16 vCPUs (AMD EPYC, Intel Xeon).", "RPBE, BEEF-vdW and r²SCAN+rVV10 single points on a slab in VASP, 4 runs (46 atoms): 3,816 to 14,292 s each on 16 vCPUs (AMD EPYC, Intel Xeon).", "rev-vdW-DF2 test for spin in VASP, 4 runs (46 atoms): 5,529 to 7,132 s each on 16 vCPUs (AMD EPYC, Intel Xeon)."]}